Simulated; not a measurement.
{"formula": "Sr3Pd3Si2", "space_group": "Pnma", "property": "electric field gradients and quadrupole couplings", "method": {"name": "r²SCAN", "program": "our DFT code", "known_error": "In our tests on 74 crystals, 83 quadrupole couplings of various elements lay typically 10% from the measured ones, and within 25% four times in five, though small ones can be far off."}, "notes": ["The gradients are for atoms at rest. Vzz is the tensor's principal value of largest size. A coupling is the size of eQVzz/h, for the isotope's tabulated quadrupole moment Q (Stone, IAEA, INDC(NDS)-0833, 2021). A site's number counts its element's sites in the structure's order."], "caution": "Some of these results are doubtful; see the notes after them.", "structure": {"cell": {"a": 8.01, "b": 15.033, "c": 6.204}, "sites": [["Sr", "4c", 0.1556, 0.25, 0.1107], ["Sr", "8d", 0.0158, 0.1068, 0.6386], ["Pd", "4c", 0.3121, 0.25, 0.5403], ["Pd", "8d", 0.1455, 0.039, 0.1104], ["Si", "8d", 0.1457, 0.5925, 0.8689]], "relaxed_in": "r²SCAN", "starting_structure": "a calculated one from the Alexandria database"}, "values": {"sites": {"Sr1": {"Vzz_1e21_V_per_m2": 6.69, "asymmetry": 0.54, "isotope": "87Sr", "quadrupole_coupling_size_MHz": 49.4, "highest_NQR_line_MHz": 8.03}, "Sr2": {"Vzz_1e21_V_per_m2": -5.36, "asymmetry": 0.55, "isotope": "87Sr", "quadrupole_coupling_size_MHz": 39.5, "highest_NQR_line_MHz": 6.42}, "Pd1": {"Vzz_1e21_V_per_m2": -15.2, "asymmetry": 0.99, "isotope": "105Pd", "quadrupole_coupling_size_MHz": 242, "highest_NQR_line_MHz": 64.2}, "Pd2": {"Vzz_1e21_V_per_m2": 11.0, "asymmetry": 0.6, "Vzz_axis": "at 87° to its shortest bond (to Si)", "isotope": "105Pd", "quadrupole_coupling_size_MHz": 175, "highest_NQR_line_MHz": 49.6}, "Si": {"Vzz_1e21_V_per_m2": 1.46, "asymmetry": 0.92}}}, "ground_state": {"method": "r²SCAN", "program": "our DFT code", "energy_above_hull_meV_per_atom": 19, "magnetic_order": "none"}, "notes_on_the_results": {"notes": ["By Löwdin's projections, Pd1's d orbitals hold 9.38 electrons, and dxy + dx²−y² − (dxz + dyz)/2 − dz² is +0.10, with z along the axis of Vzz; Pd2's d orbitals hold 9.30 electrons, and dxy + dx²−y² − (dxz + dyz)/2 − dz² is −0.19, with z along the axis of Vzz. These counts move charge from anions to cations, so they compare only between sites with like neighbours, and to about 0.03 electron. A positive imbalance makes Vzz more positive, but uneven p orbitals, which aren't counted, often outweigh it.", "The gradient at Pd1 and Pd2 is what is left of large parts that cancel. In our repeats of gradients over 0.3 × 10²¹ V/m² that passed our other checks, our DFT code's and VASP's sizes differed by over a quarter at 3 of 36 sites of Pd and 12 of 55 of Pt.", "At Sr1, Sr2 and Si, a coarser mesh of k-points may change the gradient by up to a quarter, or by 0.04 × 10²¹ V/m² where it is small.", "Where the asymmetry is near 1, Vzz's sign and axis say little."]}, "run_times": {"this_property": ["Our DFT code, r²SCAN single point with electric field gradients, 2 runs (32 atoms): 12 s (105 k-points) and 84 s (140 k-points) on 16 vCPUs.", "Our DFT code, r²SCAN single point (32 atoms, 126 k-points): 61 s on 16 vCPUs (Intel Xeon).", "Together these used 42 vCPU-minutes."]}}